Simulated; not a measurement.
{"material": "amorphous Si₅₇Al₃₄B₉ oxynitride with 25% N", "family": "silicate glasses and oxynitrides", "design": {"base": "Si", "second": "Al", "second_percent": 34, "third": "B", "third_percent": 9, "fourth": null, "fourth_percent": 0, "nitrogen": 25}, "nominal_atomic_percent": {"Al": 13.14, "B": 3.48, "N": 15.34, "O": 46.01, "Si": 22.04}, "method": "One cell of this glass, which learned potentials quenched from the melt and DFT then relaxed. One cell's values scatter about the glass's. Springs kept the hot anions from pairing. So fast a quench leaves more disorder than a real glass has, and the composition may really crystallise or unmix. VASP then calculated the cells in r²SCAN+rVV10 at one k-point, without spin. A cell counts as relaxed if no force is over 0.15 eV/Å. A learned potential proposes how the ions follow a strain or a field, and directions in which it slides are pinned. That can leave one cell's modulus a fifth too high. The moduli are Voigt's averages, an upper bound. Neighbours are counted within 1.32 times the cation's usual distance to its three nearest anions, and their means are over the cations. The mean bond length averages each kind of bond's median. The formation energy is from the elements' crystals and molecules, whose runs had their own cutoff and k-meshes, with no correction. The electrons' responses are plain r²SCAN's. The spectrum is of independent electrons on a finer mesh, with the empty bands raised by HSE06's shift. Tauc's line is fitted where α is 30,000 to 200,000 per cm, and no gap is given where it ends well below the cells' lowest transitions. The index is at 633 nm, from ε∞ in a finite field, with that spectrum's dispersion.", "check_against_measurements": {"summary": "Against measurements on dense films and bulk glasses of oxides and oxynitrides, this method's mean error, and its root-mean-square error in a change, were: density 1% low and 5% (45 cases); Young's modulus 18% low and 21% (29 cases); index 1% high and 3% (34 cases); dielectric constant κ 3% low and 37% (76 cases); Tauc gap 13% low and 23% (31 cases, and 1 with no value). Over amorphous materials of all sorts, they were 1% high and 2% for 50 bond lengths, and 1% high and 13% for 53 coordination numbers. No formation energy or thermal conductivity was compared.", "properties": {"density": {"bar": "met", "least_change_taken_as_resolved": "12%"}, "Young's modulus": {"bar": "missed, with an error in a change of 21% (23% among films), against a bar of 11% and 64% for predicting no change", "least_change_taken_as_resolved": "26%"}, "refractive index": {"bar": "missed, with an error in a change of 4.1% among films, against a bar of 3.5% and 19% for predicting no change", "least_change_taken_as_resolved": "7%"}, "dielectric constant κ": {"bar": "missed, with an error in a change of 37% (45% among films), against a bar of 15% and 90% for predicting no change", "least_change_taken_as_resolved": "45%"}, "Tauc gap": {"bar": "missed, with an error in a change of 23%, against a bar of 9% and 39% for predicting no change", "least_change_taken_as_resolved": "26%"}, "mean bond length": {"bar": "missed, with an error in a change of 2.7% among films, against a bar of 2% and 22% for predicting no change", "least_change_taken_as_resolved": "4%"}, "mean coordination number": {"bar": "missed, with an error in a change of 13% (15% among films), against a bar of 10% and 69% for predicting no change", "least_change_taken_as_resolved": "17%"}}}, "caution": "Some of these results are doubtful; see the notes after them.", "atoms_in_the_cell": {"Al": 13, "B": 3, "N": 16, "O": 46, "Si": 23}, "density_g_per_cm3": 2.548, "youngs_modulus_gpa": 109.676, "mean_coordination": 3.846, "mean_bond_length_angstrom": 1.696, "formation_energy_ev_per_atom": -2.431, "static_dielectric_constant": 6.366, "refractive_index": 1.645, "tauc_gap_ev": 5.573, "bulk_modulus_gpa": 77.505, "shear_modulus_gpa": 43.379, "electronic_dielectric_constant": 2.661, "hse06_gap_between_levels_at_gamma_ev": 4.782, "failures": [], "structure_from_the_learned_potential": {"cubic_cell_side_angstrom": 10.93, "positions_angstrom": {"Al": [[1.636, 4.53, 1.323], [1.253, 8.693, 5.615], [3.43, 10.435, 10.817], [7.5, 8.25, 5.323], [6.383, 3.724, 4.93], [7.18, 4.069, 8.33], [4.034, 7.576, 5.944], [7.809, 2.531, 2.237], [10.368, 6.132, 5.074], [8.954, 0.137, 4.218], [7.672, 8.06, 1.843], [10.145, 8.543, 3.383], [8.585, 5.279, 6.588]], "B": [[0.366, 10.324, 7.646], [3.101, 4.95, 5.05], [8.294, 6.21, 3.961]], "N": [[2.095, 3.141, 0.261], [7.02, 1.374, 0.992], [9.009, 1.089, 2.561], [10.4, 4.984, 6.435], [9.589, 10.5, 0.287], [8.485, 6.628, 5.333], [4.912, 3.373, 0.333], [2.982, 9.072, 5.559], [4.759, 6.414, 0.069], [7.284, 6.82, 3.174], [0.086, 5.375, 1.532], [2.949, 3.659, 5.017], [1.683, 9.891, 0.262], [3.208, 4.94, 9.413], [7.775, 10.628, 8.961], [8.711, 8.36, 9.112]], "O": [[2.704, 2.304, 8.636], [10.578, 10.412, 8.788], [10.559, 6.416, 8.706], [4.65, 7.104, 2.725], [10.604, 0.807, 4.426], [3.027, 0.81, 4.398], [3.312, 10.714, 9.148], [6.927, 7.851, 0.369], [9.439, 5.387, 3.616], [0.65, 1.02, 1.737], [3.537, 2.571, 2.648], [5.872, 4.685, 9.153], [1.752, 6.056, 7.446], [5.224, 10.515, 5.126], [7.877, 2.542, 8.72], [4.536, 9.129, 0.223], [4.131, 1.062, 0.623], [0.734, 4.032, 8.834], [0.15, 9.323, 6.736], [3.117, 5.143, 1.899], [9.455, 7.579, 2.028], [7.561, 0.734, 4.954], [2.469, 7.49, 1.245], [8.191, 5.645, 8.301], [6.33, 1.17, 7.106], [7.636, 9.782, 2.084], [5.502, 5.111, 4.396], [2.386, 7.634, 9.522], [1.312, 0.344, 7.433], [0.27, 7.614, 4.549], [3.705, 0.667, 6.787], [3.145, 6.239, 5.096], [7.46, 3.307, 3.711], [5.262, 2.229, 4.911], [7.235, 8.972, 6.836], [8.759, 3.788, 1.471], [9.041, 6.203, 10.784], [10.883, 3.176, 3.002], [0.117, 9.636, 2.496], [0.202, 7.731, 0.049], [8.832, 9.237, 4.398], [7.221, 4.137, 6.494], [5.919, 8.37, 9.042], [4.095, 7.0, 7.58], [5.684, 7.637, 5.096], [5.709, 1.339, 9.507]], "Si": [[1.754, 8.216, 10.909], [0.309, 10.462, 1.096], [5.713, 6.572, 3.802], [2.743, 0.782, 8.077], [3.526, 2.612, 1.037], [9.258, 9.978, 9.595], [7.03, 1.173, 8.565], [2.935, 6.435, 8.53], [3.598, 2.336, 4.26], [7.267, 9.036, 8.43], [10.224, 6.69, 0.839], [2.167, 3.562, 9.484], [6.121, 0.857, 5.561], [5.66, 1.796, 0.102], [5.51, 7.971, 10.586], [3.77, 6.559, 1.474], [9.939, 4.344, 2.342], [4.746, 4.834, 10.257], [0.378, 5.276, 7.829], [10.635, 1.525, 2.964], [9.082, 6.725, 9.243], [8.251, 0.142, 1.318], [3.618, 10.64, 5.478]]}}, "structure_relaxed_by_dft": {"cubic_cell_side_angstrom": 10.904, "positions_angstrom": {"Al": [[1.643, 4.535, 1.298], [1.263, 8.634, 5.608], [3.425, 10.416, 10.797], [7.493, 8.237, 5.338], [6.348, 3.723, 4.911], [7.152, 4.076, 8.305], [4.05, 7.554, 5.929], [7.793, 2.528, 2.233], [10.338, 6.096, 5.042], [8.94, 0.141, 4.23], [7.647, 8.026, 1.845], [10.122, 8.525, 3.38], [8.555, 5.266, 6.56]], "B": [[0.377, 10.297, 7.633], [3.105, 4.939, 5.04], [8.25, 6.169, 3.926]], "N": [[2.08, 3.121, 0.255], [7.0, 1.359, 1.004], [8.997, 1.089, 2.566], [10.362, 4.968, 6.411], [9.577, 10.467, 0.303], [8.451, 6.608, 5.291], [4.897, 3.369, 0.34], [2.987, 9.037, 5.535], [4.754, 6.413, 0.088], [7.242, 6.731, 3.107], [0.092, 5.368, 1.519], [2.92, 3.647, 5.035], [1.682, 9.875, 0.253], [3.192, 4.939, 9.414], [7.76, 10.615, 8.959], [8.692, 8.343, 9.076]], "O": [[2.734, 2.305, 8.607], [10.561, 10.392, 8.776], [10.548, 6.386, 8.699], [4.608, 7.135, 2.737], [10.596, 0.79, 4.433], [3.004, 0.806, 4.383], [3.32, 10.685, 9.124], [6.927, 7.865, 0.352], [9.424, 5.358, 3.592], [0.667, 1.016, 1.746], [3.52, 2.569, 2.649], [5.853, 4.694, 9.138], [1.747, 6.041, 7.414], [5.22, 10.485, 5.089], [7.86, 2.556, 8.707], [4.522, 9.113, 0.242], [4.119, 1.059, 0.626], [0.735, 4.009, 8.801], [0.169, 9.287, 6.726], [3.118, 5.135, 1.906], [9.427, 7.557, 2.038], [7.545, 0.755, 4.94], [2.438, 7.466, 1.228], [8.17, 5.638, 8.272], [6.319, 1.164, 7.093], [7.62, 9.748, 2.102], [5.444, 5.093, 4.378], [2.376, 7.626, 9.485], [1.321, 0.35, 7.417], [0.267, 7.578, 4.537], [3.718, 0.657, 6.759], [3.138, 6.234, 5.079], [7.435, 3.327, 3.692], [5.24, 2.226, 4.898], [7.194, 8.989, 6.822], [8.749, 3.767, 1.446], [9.006, 6.189, 10.761], [10.864, 3.166, 3.008], [0.144, 9.6, 2.502], [0.18, 7.729, 0.038], [8.816, 9.216, 4.403], [7.178, 4.139, 6.473], [5.892, 8.365, 9.02], [4.101, 6.971, 7.562], [5.695, 7.613, 5.08], [5.692, 1.345, 9.49]], "Si": [[1.736, 8.206, 10.866], [0.319, 10.434, 1.104], [5.688, 6.552, 3.776], [2.757, 0.782, 8.05], [3.508, 2.608, 1.039], [9.244, 9.954, 9.584], [7.017, 1.184, 8.552], [2.927, 6.417, 8.505], [3.571, 2.336, 4.261], [7.245, 9.03, 8.417], [10.191, 6.68, 0.839], [2.164, 3.547, 9.458], [6.102, 0.854, 5.546], [5.648, 1.796, 0.113], [5.498, 7.962, 10.568], [3.753, 6.563, 1.481], [9.927, 4.326, 2.325], [4.735, 4.834, 10.249], [0.374, 5.25, 7.795], [10.628, 1.515, 2.974], [9.066, 6.709, 9.219], [8.235, 0.133, 1.33], [3.612, 10.603, 5.446]]}}, "notes_on_the_results": {"known_limit": "Over the 6 cells of amorphous Si₅₇Al₃₄B₉ oxynitride with 25% N, 5 of the 21 B atoms have only two neighbours. The learned potential's fast quench often leaves such atoms, so boron's coordination here, and the properties that depend on it, needn't be a real glass's."}, "run_times": ["melt and quench on the learned potential PET-MAD-S 1.6 (with VASP's single points, to correct its pressure), 6 runs (98 to 101 atoms): 6,832 to 10,748 s each on 4 vCPUs (AMD EPYC).", "r²SCAN+rVV10 relaxation in VASP, 6 runs (98 to 101 atoms): 173 to 378 s each on 16 vCPUs (AMD EPYC, Intel Xeon).", "r²SCAN response to a field in VASP, 4 runs (98 to 101 atoms): 510 to 1,142 s each on 16 vCPUs (AMD EPYC, Intel Xeon).", "r²SCAN+rVV10 force constants in VASP, 4 runs (98 to 101 atoms): 321 to 640 s each on 16 vCPUs (AMD EPYC, Intel Xeon).", "r²SCAN+rVV10 elastic constants in VASP, 6 runs (98 to 101 atoms): 507 to 1,075 s each on 16 vCPUs (AMD EPYC, Intel Xeon).", "HSE06 levels in VASP, 4 runs (98 to 101 atoms): 113 to 122 s each on 16 vCPUs (AMD EPYC).", "r²SCAN optical spectrum in VASP, 4 runs (98 to 101 atoms): 386 to 494 s each on 16 vCPUs (AMD EPYC, Intel Xeon)."]}